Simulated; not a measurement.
{"material": "Si₀.₁₈₇₅Ge₀.₈₁₂₅/Ge on Ge(001)", "family": "junctions of silicon, germanium and tin", "design": {"substrate": "Ge", "face": "001", "first": "Si0.1875Ge0.8125", "second": "Ge"}, "junction": "Si₀.₁₈₇₅Ge₀.₈₁₂₅/Ge on Ge(001)", "substrate": "Ge", "face": "001", "method": "VASP. Each layer is strained to the substrate's lattice and relaxed in r²SCAN+rVV10. Its band edges are HSE06's, plus the shift that spin–orbit coupling gives the valence edge in r²SCAN. A superlattice of the two, relaxed in r²SCAN, lines them up. An alloy's conduction edge is the centre of its lowest unfolded valley. Its valence edge comes from the centre of its cell's three top levels, split again by the standard three-band formula, with its parents' calculated splitting under this strain and the cell's own strength of spin–orbit coupling.", "check_against_measurements": {"summary": "Against 19 measured junctions on (001), the barrier for holes missed by 0.10 eV on average, which passed narrowly. Most were measured by only one laboratory each, 17 have pure silicon as one side, and only three differ in tin, by up to 10%. The four barriers for electrons all join silicon to alloys with at most 35% germanium, so those in germanium-rich or tin alloys are unchecked, as are junctions of germanium with its tin alloys, the (110) face and the gaps.", "properties": {"barrier for holes": {"bar": "met", "least_change_taken_as_resolved": "0.2 eV"}, "barrier for electrons": {"bar": "missed, with only four measured junctions against the six needed, though those were 0.05 eV off on average", "least_change_taken_as_resolved": "0.2 eV"}}}, "limits": "The atoms are at rest and the interfaces abrupt. Each layer is taken as coherent and uniform, whether or not it could be grown so. This method's gaps are mostly too small, by up to about 0.3 eV in cubic III–V compounds, 0.5 in cubic II–VI ones and 0.9 in ZnO, so it can close a narrow gap that is really open. Against the centre of the top levels in cells of 256 atoms, in r²SCAN without spin–orbit coupling, an alloy's valence edge was mostly within 0.04 eV, but up to 0.12 too low in alloys of very unlike anions, whose highest, partly localised level lay up to 0.18 above it. The small cell also mixes the valleys, so the conduction edge can lie 0.3 eV above the cell's lowest level, and is then uncertain by about 0.1.", "definition": "A barrier is the step in energy that a carrier meets in passing from the first layer into the second, as the mean of the superlattice's two interfaces. For electrons it is the second layer's conduction edge less the first's, and for holes the first layer's valence edge less the second's.", "barriers_eV": {"HSE06": {"electrons": 0.009, "holes": -0.078}, "HSE06 with spin–orbit coupling": {"electrons": 0.009, "holes": -0.117}}, "alignment_as_calculated": "of type II, with electrons in the first layer and holes in the second, whose edges lie 0.71 eV apart, though its smaller barrier is near enough to zero for the method's error to change the type", "first_layer": {"material": "Si0.1875Ge0.8125", "cell": "one special quasirandom structure of 32 atoms", "unstrained_a_by_Vegards_law_A": 5.609, "mean_strain_in_plane_percent": 0.73, "strain_along_growth_axis_percent": -0.67, "mean_tensile_stress_in_plane_GPa": 1.2, "mean_bond_lengths_A": {"Ge–Ge": 2.45, "Si–Ge": 2.412, "Si–Si": 2.372}, "band_gap_eV": {"HSE06": 0.881, "HSE06 with spin–orbit coupling": 0.824}, "HSE06_valleys_above_conduction_edge_eV": {"Δ": [0.15, 0.15, 0.0], "L": [0.05, 0.06, 0.06, 0.05], "X": [0.27, 0.25, 0.14], "Γ": [0.44]}, "splitting_of_top_two_valence_bands_from_its_parents_under_this_strain_eV": 0.071, "small_cells_own_highest_level_above_the_valence_edge_eV": 0.003, "structure_before_relaxing": {"cell_A": [[7.99, 0.0, 0.0], [0.0, 7.99, 0.0], [0.0, 0.0, 11.141]], "symbols": ["Ge", "Ge", "Si", "Ge", "Si", "Ge", "Ge", "Ge", "Ge", "Ge", "Ge", "Ge", "Si", "Ge", "Ge", "Ge", "Ge", "Si", "Ge", "Ge", "Ge", "Ge", "Ge", "Ge", "Ge", "Ge", "Si", "Ge", "Ge", "Si", "Ge", "Ge"], "positions_A": [[0.0, 0.0, 0.696], [1.998, 0.0, 2.089], [1.998, 1.998, 3.482], [0.0, 1.998, 4.874], [0.0, 0.0, 6.267], [1.998, 0.0, 7.66], [1.998, 1.998, 9.052], [0.0, 1.998, 10.445], [0.0, 3.995, 0.696], [1.998, 3.995, 2.089], [1.998, 5.993, 3.482], [0.0, 5.993, 4.874], [0.0, 3.995, 6.267], [1.998, 3.995, 7.66], [1.998, 5.993, 9.052], [0.0, 5.993, 10.445], [3.995, 0.0, 0.696], [5.993, 0.0, 2.089], [5.993, 1.998, 3.482], [3.995, 1.998, 4.874], [3.995, 0.0, 6.267], [5.993, 0.0, 7.66], [5.993, 1.998, 9.052], [3.995, 1.998, 10.445], [3.995, 3.995, 0.696], [5.993, 3.995, 2.089], [5.993, 5.993, 3.482], [3.995, 5.993, 4.874], [3.995, 3.995, 6.267], [5.993, 3.995, 7.66], [5.993, 5.993, 9.052], [3.995, 5.993, 10.445]]}, "structure_after_relaxing": {"cell_A": [[7.99, 0.0, 0.0], [0.0, 7.99, 0.0], [0.0, 0.0, 11.143]], "symbols": ["Ge", "Ge", "Si", "Ge", "Si", "Ge", "Ge", "Ge", "Ge", "Ge", "Ge", "Ge", "Si", "Ge", "Ge", "Ge", "Ge", "Si", "Ge", "Ge", "Ge", "Ge", "Ge", "Ge", "Ge", "Ge", "Si", "Ge", "Ge", "Si", "Ge", "Ge"], "positions_A": [[-0.031, -0.001, 0.726], [1.993, 0.026, 2.118], [1.989, 2.001, 3.501], [0.019, 1.998, 4.898], [-0.001, 0.001, 6.255], [1.969, -0.005, 7.632], [1.989, 1.993, 9.048], [-0.013, 1.997, 10.454], [-0.0, 3.995, 0.709], [1.993, 3.968, 2.119], [1.988, 5.989, 3.502], [-0.036, 5.994, 4.898], [-0.029, 3.995, 6.27], [1.97, 4.0, 7.633], [1.99, 5.997, 9.048], [-0.004, 5.992, 10.453], [4.026, -0.001, 0.724], [5.997, -0.026, 2.117], [6.001, 1.971, 3.472], [3.976, 1.999, 4.852], [3.995, 0.001, 6.255], [6.021, 0.005, 7.632], [6.002, 2.025, 9.019], [4.008, 1.997, 10.44], [3.995, 3.995, 0.708], [5.997, 4.022, 2.118], [6.001, 6.019, 3.474], [4.029, 5.993, 4.852], [4.026, 3.995, 6.271], [6.02, 3.991, 7.632], [6.002, 5.966, 9.019], [4.0, 5.992, 10.44]]}}, "second_layer": {"material": "Ge", "cell": "four atoms", "unstrained_a_by_Vegards_law_A": 5.65, "mean_strain_in_plane_percent": 0.0, "strain_along_growth_axis_percent": 0.0, "mean_tensile_stress_in_plane_GPa": -0.0, "mean_bond_lengths_A": {"Ge–Ge": 2.447}, "band_gap_eV": {"HSE06": 0.812, "HSE06 with spin–orbit coupling": 0.716}, "HSE06_valleys_above_conduction_edge_eV": {"L": [-0.0, -0.0, 0.0, 0.0], "Γ": [0.09], "Δ": [0.24, 0.24, 0.24], "X": [0.44, 0.44, 0.44]}, "r2SCAN_splitting_of_top_two_valence_bands_eV": 0.0, "structure_before_relaxing": {"cell_A": [[3.995, 0.0, 0.0], [0.0, 3.995, 0.0], [0.0, 0.0, 5.65]], "symbols": ["Ge", "Ge", "Ge", "Ge"], "positions_A": [[0.0, 0.0, 0.706], [1.998, 0.0, 2.119], [1.998, 1.998, 3.531], [0.0, 1.998, 4.944]]}, "structure_after_relaxing": {"cell_A": [[3.995, 0.0, 0.0], [0.0, 3.995, 0.0], [0.0, 0.0, 5.65]], "symbols": ["Ge", "Ge", "Ge", "Ge"], "positions_A": [[0.0, 0.0, 0.706], [1.998, 0.0, 2.119], [1.998, 1.998, 3.531], [0.0, 1.998, 4.944]]}}, "superlattice_before_relaxing": {"cell_A": [[7.99, 0.0, 0.0], [0.0, 7.99, 0.0], [0.0, 0.0, 33.665]], "symbols": ["Ge", "Ge", "Si", "Ge", "Si", "Ge", "Ge", "Ge", "Ge", "Ge", "Ge", "Ge", "Si", "Ge", "Ge", "Ge", "Ge", "Si", "Ge", "Ge", "Ge", "Ge", "Ge", "Ge", "Ge", "Ge", "Si", "Ge", "Ge", "Si", "Ge", "Ge", "Ge", "Ge", "Si", "Ge", "Ge", "Ge", "Ge", "Ge", "Ge", "Si", "Ge", "Ge", "Ge", "Ge", "Si", "Ge", "Ge", "Ge", "Ge", "Ge", "Ge", "Ge", "Ge", "Ge", "Ge", "Ge", "Ge", "Ge", "Ge", "Ge", "Ge", "Ge", "Ge", "Ge", "Ge", "Ge", "Ge", "Ge", "Ge", "Ge", "Ge", "Ge", "Ge", "Ge", "Ge", "Ge", "Ge", "Ge", "Ge", "Ge", "Ge", "Ge", "Ge", "Ge", "Ge", "Ge", "Ge", "Ge", "Ge", "Ge", "Ge", "Ge", "Ge", "Ge"], "positions_A": [[7.959, 7.989, 0.726], [1.993, 0.026, 2.118], [1.989, 2.001, 3.501], [0.019, 1.998, 4.898], [7.989, 0.001, 6.255], [1.969, 7.986, 7.632], [1.989, 1.993, 9.048], [7.977, 1.997, 10.454], [7.99, 3.995, 0.709], [1.993, 3.968, 2.119], [1.988, 5.989, 3.502], [7.955, 5.994, 4.898], [7.961, 3.995, 6.27], [1.97, 4.0, 7.633], [1.99, 5.997, 9.048], [7.987, 5.992, 10.453], [4.026, 7.989, 0.724], [5.997, 7.965, 2.117], [6.001, 1.971, 3.472], [3.976, 1.999, 4.852], [3.995, 0.001, 6.255], [6.021, 0.005, 7.632], [6.002, 2.025, 9.019], [4.008, 1.997, 10.44], [3.995, 3.995, 0.708], [5.997, 4.022, 2.118], [6.001, 6.019, 3.474], [4.029, 5.993, 4.852], [4.026, 3.995, 6.271], [6.02, 3.991, 7.632], [6.002, 5.966, 9.019], [4.0, 5.992, 10.44], [7.959, 7.989, 11.869], [1.993, 0.026, 13.261], [1.989, 2.001, 14.644], [0.019, 1.998, 16.041], [7.99, 3.995, 11.853], [1.993, 3.968, 13.262], [1.988, 5.989, 14.645], [7.955, 5.994, 16.041], [4.026, 7.989, 11.867], [5.997, 7.965, 13.26], [6.001, 1.971, 14.615], [3.976, 1.999, 15.995], [3.995, 3.995, 11.851], [5.997, 4.022, 13.261], [6.001, 6.019, 14.617], [4.029, 5.993, 15.995], [7.99, 7.99, 17.421], [1.998, 7.99, 18.833], [1.998, 1.998, 20.246], [7.99, 1.998, 21.658], [7.99, 7.99, 23.071], [1.998, 7.99, 24.483], [1.998, 1.998, 25.896], [7.99, 1.998, 27.308], [7.99, 7.99, 28.721], [1.998, 7.99, 30.133], [1.998, 1.998, 31.546], [7.99, 1.998, 32.958], [7.99, 3.995, 17.421], [1.998, 3.995, 18.833], [1.998, 5.993, 20.246], [7.99, 5.993, 21.658], [7.99, 3.995, 23.071], [1.998, 3.995, 24.483], [1.998, 5.993, 25.896], [7.99, 5.993, 27.308], [7.99, 3.995, 28.721], [1.998, 3.995, 30.133], [1.998, 5.993, 31.546], [7.99, 5.993, 32.958], [3.995, 7.99, 17.421], [5.993, 7.99, 18.833], [5.993, 1.998, 20.246], [3.995, 1.998, 21.658], [3.995, 7.99, 23.071], [5.993, 7.99, 24.483], [5.993, 1.998, 25.896], [3.995, 1.998, 27.308], [3.995, 7.99, 28.721], [5.993, 7.99, 30.133], [5.993, 1.998, 31.546], [3.995, 1.998, 32.958], [3.995, 3.995, 17.421], [5.993, 3.995, 18.833], [5.993, 5.993, 20.246], [3.995, 5.993, 21.658], [3.995, 3.995, 23.071], [5.993, 3.995, 24.483], [5.993, 5.993, 25.896], [3.995, 5.993, 27.308], [3.995, 3.995, 28.721], [5.993, 3.995, 30.133], [5.993, 5.993, 31.546], [3.995, 5.993, 32.958]]}, "superlattice_after_relaxing": {"cell_A": [[7.99, 0.0, 0.0], [0.0, 7.99, 0.0], [0.0, 0.0, 33.665]], "symbols": ["Ge", "Ge", "Si", "Ge", "Si", "Ge", "Ge", "Ge", "Ge", "Ge", "Ge", "Ge", "Si", "Ge", "Ge", "Ge", "Ge", "Si", "Ge", "Ge", "Ge", "Ge", "Ge", "Ge", "Ge", "Ge", "Si", "Ge", "Ge", "Si", "Ge", "Ge", "Ge", "Ge", "Si", "Ge", "Ge", "Ge", "Ge", "Ge", "Ge", "Si", "Ge", "Ge", "Ge", "Ge", "Si", "Ge", "Ge", "Ge", "Ge", "Ge", "Ge", "Ge", "Ge", "Ge", "Ge", "Ge", "Ge", "Ge", "Ge", "Ge", "Ge", "Ge", "Ge", "Ge", "Ge", "Ge", "Ge", "Ge", "Ge", "Ge", "Ge", "Ge", "Ge", "Ge", "Ge", "Ge", "Ge", "Ge", "Ge", "Ge", "Ge", "Ge", "Ge", "Ge", "Ge", "Ge", "Ge", "Ge", "Ge", "Ge", "Ge", "Ge", "Ge", "Ge"], "positions_A": [[7.964, 7.989, 0.724], [1.99, 0.027, 2.126], [1.987, 2.002, 3.501], [0.018, 1.999, 4.898], [7.989, 0.001, 6.251], [1.968, 7.986, 7.628], [1.988, 1.993, 9.044], [7.977, 1.997, 10.451], [7.99, 3.994, 0.696], [1.99, 3.967, 2.116], [1.987, 5.987, 3.501], [7.954, 5.993, 4.897], [7.96, 3.996, 6.269], [1.969, 4.0, 7.629], [1.989, 5.997, 9.044], [7.986, 5.992, 10.451], [4.021, 7.989, 0.737], [6.0, 7.964, 2.114], [6.004, 1.97, 3.469], [3.976, 2.0, 4.848], [3.996, 0.001, 6.251], [6.022, 0.005, 7.628], [6.004, 2.027, 9.013], [4.01, 1.997, 10.432], [3.995, 3.994, 0.709], [6.0, 4.022, 2.113], [6.003, 6.019, 3.47], [4.03, 5.992, 4.848], [4.027, 3.996, 6.268], [6.021, 3.991, 7.627], [6.004, 5.965, 9.013], [4.002, 5.992, 10.432], [7.957, 7.989, 11.867], [1.999, 0.027, 13.247], [2.0, 1.994, 14.632], [0.024, 1.993, 16.008], [7.99, 3.995, 11.853], [1.999, 3.967, 13.259], [1.998, 5.995, 14.633], [7.958, 5.999, 16.008], [4.029, 7.989, 11.857], [5.992, 7.965, 13.256], [5.992, 1.97, 14.612], [3.973, 1.993, 16.006], [3.996, 3.994, 11.843], [5.992, 4.023, 13.258], [5.991, 6.02, 14.613], [4.026, 6.0, 16.006], [7.99, 7.991, 17.43], [1.999, 7.985, 18.838], [1.998, 2.0, 20.242], [7.992, 1.999, 21.661], [7.991, 7.99, 23.073], [1.997, 7.99, 24.487], [1.997, 1.998, 25.899], [7.991, 1.998, 27.314], [7.99, 7.99, 28.726], [1.998, 7.991, 30.137], [1.999, 1.991, 31.563], [7.981, 1.991, 32.963], [7.984, 3.996, 17.418], [1.999, 4.001, 18.827], [1.998, 5.991, 20.251], [7.989, 5.992, 21.66], [7.99, 3.995, 23.074], [1.997, 3.996, 24.487], [1.997, 5.993, 25.899], [7.991, 5.992, 27.314], [7.991, 3.995, 28.729], [1.998, 3.993, 30.148], [1.999, 5.999, 31.554], [7.992, 5.998, 32.963], [3.995, 7.991, 17.426], [5.991, 7.997, 18.839], [5.992, 1.998, 20.254], [3.993, 1.999, 21.661], [3.994, 7.99, 23.073], [5.993, 7.991, 24.487], [5.993, 1.998, 25.9], [3.995, 1.998, 27.312], [3.995, 7.99, 28.724], [5.991, 7.988, 30.137], [5.991, 1.996, 31.546], [4.004, 1.991, 32.971], [4.001, 3.996, 17.415], [5.991, 3.99, 18.837], [5.992, 5.993, 20.245], [3.996, 5.992, 21.661], [3.995, 3.995, 23.075], [5.993, 3.995, 24.487], [5.993, 5.992, 25.9], [3.994, 5.992, 27.313], [3.994, 3.995, 28.727], [5.991, 3.996, 30.139], [5.991, 5.993, 31.555], [3.993, 5.998, 32.971]]}, "run_times": ["r²SCAN+rVV10 relaxation of a strained layer in VASP, 2 runs (4 to 32 atoms): 76 to 1,365 s each on 16 vCPUs (AMD EPYC, Intel Xeon).", "r²SCAN and HSE06 levels of a strained layer in VASP, 2 runs (4 to 32 atoms): 237 to 2,343 s each on 16 vCPUs (Intel Xeon).", "r²SCAN levels of a strained layer, without and with spin–orbit coupling, in VASP, 2 runs (4 to 32 atoms): 44 to 821 s each on 16 vCPUs (AMD EPYC, Intel Xeon).", "r²SCAN relaxation of the superlattice in VASP (96 atoms): 1,359 s on 60 vCPUs (Intel Xeon)."]}